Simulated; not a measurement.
{"formula": "GaPSe4", "space_group": "C222_1", "property": "refractive index and optical absorption", "method": {"name": "r²SCAN+rVV10 by independent particles, moved to HSE06's gap, without excitons, local fields, phonons or spin–orbit coupling", "program": "dft", "known_error": "In our tests on 54 crystals with direct gaps over 1.2 eV, it missed the refractive index measured below the gap by 3% on average, while Abbe numbers were about a quarter too high, and absorption near the edge was often only half the measured."}, "notes": ["Local fields, which are strong in a molecule or a molecular ion, would lower the index most along its bonds, and can halve the birefringence.", "The onsets share the error of HSE06's gap. In our tests on 150 semiconductors to which it gave 1 to 4 eV, HSE06 missed the measured gap by 0.3 eV on average, and was up to about 1 eV too narrow in ionic ones.", "Coordinates of k are in the reciprocal axes of the conventional cell.", "The remaining notes are on the crystal's structure and ground state.", "The gap in r²SCAN+rVV10 is typically 20 to 30% too narrow, by our tests."], "structure": {"cell": {"a": 8.582, "b": 8.663, "c": 8.247}, "sites": [["Ga", "4a", 0.1717, 0, 0], ["P", "4b", 0, 0.3379, 0.25], ["Se", "8c", 0.0226, 0.2102, 0.4797], ["Se", "8c", 0.2119, 0.4882, 0.2358]], "relaxed_in": "r²SCAN+rVV10", "starting_structure": "a calculated one from the Alexandria database"}, "values": {"refractive_index_at_long_wavelengths": 2.72, "electronic_permittivity": 7.39, "refractive_index_at_589_nm": 3.01, "refractive_index_at_589_nm_by_polarisation": {"along a": 3.08, "along b": 2.98, "along c": 2.96}, "birefringence_at_long_wavelengths": 0.084, "birefringence_at_589_nm": 0.129, "abbe_number": null, "onset_of_direct_absorption_at_1_per_μm_eV": 2.48, "onset_above_band_gap_eV": 0.58, "onset_of_direct_absorption_at_10_per_μm_eV": 2.96, "direct_absorption_at_589_nm_per_μm": 0, "efficiency_of_an_ideal_solar_cell_0.5_μm_thick_by_direct_absorption_percent": 9.0}, "ground_state": {"method": "r²SCAN+rVV10", "program": "dft", "energy_above_hull_meV_per_atom": 51, "magnetic_order": "none"}, "notes_on_the_results": {"notes": ["Every transition is moved up by 0.61 eV, which makes the least direct gap 2.41 eV, as in HSE06. The band gap in HSE06 is 1.90 eV, and without phonons nothing is absorbed between the two.", "The transition across r²SCAN+rVV10's least direct gap, at a point near k = (0, 0.79, 0), is weak: its Kane energy 2|p|²/m is 0.09 eV, as a mean over polarisations (0.07 along a, 0.00 along b and 0.18 along c). The first transition at that point whose mean Kane energy is 1 eV or more lies 0.77 eV higher.", "Some polarisation reaches 1 per μm at 2.46 eV, and at 2.60 eV all of them do, a spread of 0.14 eV. By axis, it is first reached at 2.46 eV along a, 2.60 eV along b and 2.47 eV along c.", "Up to 9 eV, the mean ε₂, smoothed by 0.1 eV, has peaks of 8.1 at 3.5 eV, 10 at 4.8 eV and 7.0 at 7.4 eV.", "The mean index rises by 0.3223 from 656 to 486 nm, for an Abbe number of 6.2, which doesn't count, since the crystal absorbs at or near those wavelengths.", "Sunlight (AM1.5G) offers 17.0 mA/cm² above the band gap of 1.90 eV, of which a film 500 nm thick on a mirror, with no reflection at its front, absorbs 6.2 by direct transitions. With only the radiative loss of a perfect absorber with that gap, a film's efficiency would be 9.0%. With so indirect a gap a real film also absorbs with a phonon's help, as silicon does, and could be far more efficient.", "The remaining notes are on the crystal's structure and ground state.", "The crystal lies 51 meV per atom above another structure of this formula, one built by analogy with a form of GaPS₄, in space group P2_1/c."]}, "run_times": {"this_property": ["HSE06 single point with band energies (12 atoms, 64 k-points, bands at 3 k-points): 58 s on 16 vCPUs (Intel Xeon).", "r²SCAN+rVV10 single point with independent-particle optics (12 atoms, 72 k-points, 36-point k-mesh for the optics, 138 bands, k·p interpolation between the k-points): 85 s on 4 vCPUs (Intel Xeon).", "r²SCAN+rVV10 single point with independent-particle optics (12 atoms, 72 k-points, 1 k-point for the optics, 22 empty bands): 54 s on 4 vCPUs (Intel Xeon).", "Together these used 25 vCPU-minutes."]}}